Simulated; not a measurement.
{"formula": "MoPdPt4", "space_group": "C2/m", "property": "electric field gradients and quadrupole couplings", "method": {"name": "r²SCAN", "program": "our DFT code", "known_error": "These runs use's own PAW data, which differ from the ground state's."}, "notes": ["The gradients are for atoms at rest. Vzz is the tensor's principal value of largest size. A coupling is the size of eQVzz/h, for the isotope's tabulated quadrupole moment Q (Stone, IAEA, INDC(NDS)-0833, 2021). A site's number counts its element's sites in the structure's order.", "Spin–orbit coupling is left out, which can move the gradients at and beside Pt. In our tests it moved some heavy elements' by next to nothing, and Bi's in Bi₂Se₃ by over half."], "caution": "Some of these results are doubtful; see the notes after them.", "structure": {"cell": {"a": 4.804, "b": 8.355, "c": 4.804, "beta": 109.77}, "sites": [["Mo", "2a", 0, 0, 0], ["Pd", "2d", 0, 0.5, 0.5], ["Pt", "4g", 0, 0.334, 0], ["Pt", "4h", 0, 0.162, 0.5]], "relaxed_in": "r²SCAN", "starting_structure": "a calculated one from the Alexandria database"}, "values": {"sites": {"Mo": {"Vzz_1e21_V_per_m2": 4.3, "asymmetry": 0.51, "isotope": "95Mo", "quadrupole_coupling_size_MHz": 2.29, "highest_NQR_line_MHz": 0.656}, "Pd": {"Vzz_1e21_V_per_m2": 6.06, "asymmetry": 0.17, "isotope": "105Pd", "quadrupole_coupling_size_MHz": 96.7, "highest_NQR_line_MHz": 28.8}, "Pt1": {"Vzz_1e21_V_per_m2": -3.12, "asymmetry": 0.25, "Vzz_axis": "at 40° to its shortest bond (to Pt)"}, "Pt2": {"Vzz_1e21_V_per_m2": 5.23, "asymmetry": 0.14, "Vzz_axis": "at 90° to its shortest bond (to Pt)"}}}, "ground_state": {"method": "r²SCAN", "program": "our DFT code", "energy_above_hull_meV_per_atom": 40, "magnetic_order": "none"}, "notes_on_the_results": {"notes": ["By Löwdin's projections in our DFT code, Pt1's d orbitals hold 8.92 electrons, and dxy + dx²−y² − (dxz + dyz)/2 − dz² is −0.07, with z along the axis of Vzz; Pt2's d orbitals hold 8.92 electrons, and dxy + dx²−y² − (dxz + dyz)/2 − dz² is +0.11, with z along the axis of Vzz. These counts move charge from anions to cations, so they compare only between sites with like neighbours, and to about 0.03 electron. A positive imbalance makes Vzz more positive, but uneven p orbitals, which aren't counted, often outweigh it.", "The gradient at Pd, Pt1 and Pt2 is what is left of large parts that cancel. In our repeats of gradients over 0.3 × 10²¹ V/m² that passed our other checks, our DFT code's and VASP's sizes differed by over a quarter at 3 of 36 sites of Pd.", "At Mo and Pd, a coarser mesh of k-points may change the gradient by up to a quarter, or by 0.04 × 10²¹ V/m² where it is small.", "We haven't compared a gradient at Pt1 and Pt2 with measurement, so the known error doesn't cover it."]}, "run_times": {"this_property": ["Our DFT code, r²SCAN single point with electric field gradients (6 atoms, 4,500 k-points): 35 s on 16 vCPUs (Intel Xeon).", "Our DFT code, r²SCAN single point with electric field gradients on a coarser k-mesh as a check (6 atoms, 13×13×13 k-mesh): 84 s on 4 vCPUs (Intel Xeon).", "Our DFT code, r²SCAN single point (6 atoms, 10×10×10 k-mesh): 41 s on 4 vCPUs (AMD EPYC).", "Together these used 18 vCPU-minutes."]}}